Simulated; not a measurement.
{"series": "On bare anatase TiO₂(101), one Ti atom takes one dmae after another", "what_changes": "their number", "about": "These values are gathered from the members' own records, and the series may have further members that aren't given here. A pair of members is compared in the methods that have both. The methods disagree on it if two put it in opposite orders, each by more than any stated margin, and it's otherwise too close to tell if one is within that margin. Signs are counted likewise. A percentage is null where the mean size is within the margin. Agreement between methods doesn't show that they're right.", "quantities": [{"quantity": "the energy to take up the last ligand from its acid, in eV", "methods_and_checks": ["A model of a step in thermal atomic layer etching. Materials and reagents are varied systematically, so this pair needn't be a known or workable etch. Each value is the energy of its equation's right side less the left, so a large positive one is a very unfavourable step. What isn't in square brackets is a gas. Each gas is the one written molecule, though some would condense or form dimers, as those of Al and Ga do strongly. Plane-wave PAW DFT, with no zero-point terms. Learned potentials proposed the structures, r²SCAN+rVV10 converged them, and any other method is a single point on those. RPBE has no dispersion term, so can put a state that dispersion binds, as it does a large adsorbed molecule, far too high. This sort missed our check against whether acetylacetone etches oxide powders continuously, a little or not at all, which tests only an order. Over 9 cases, the energy of an atom's whole removal from one flat face in r²SCAN+rVV10 put 7 of 20 like pairs (35%) in the measured order, where the mark was 75% and chance gives 50%. So these energies alone don't tell which oxides an acid etches. No other acid was tested. Split afterwards, 4 of 6 pairs of one valence were right, but only 3 of the other 14. The likely reason is that these energies lack the entropy of the gas that is used up, and so favour a metal that takes more ligands. With two or more ligands on the atom, one search alone can miss a far lower form. "], "members": [{"member": "1", "note": "[surface] + Hdmae → [Ti with 1 dmae, 1 H]. With 1 dmae, 1 of the surface's own O has changed site. That state's energy includes this, on which the methods can differ much. dmae is 2-dimethylaminoethoxide.", "r²SCAN+rVV10": -2.05, "HSE06-D3(BJ)": -2.02, "rev-vdW-DF2": -1.74, "RPBE": -0.22, "ωB97M-V": -2.1}, {"member": "2", "note": "[Ti with 1 dmae, 1 H] + Hdmae → [Ti with 2 dmae, 2 H]. With 1 dmae, 1 of the surface's own O has changed site. That state's energy includes this, on which the methods can differ much. With 2 dmae, 1 of the surface's own O has changed site. That state's energy includes this, on which the methods can differ much. dmae is 2-dimethylaminoethoxide. Its own record lists a doubt.", "r²SCAN+rVV10": -1.61, "HSE06-D3(BJ)": -1.6, "rev-vdW-DF2": -1.35, "RPBE": 0.15, "ωB97M-V": -1.63}, {"member": "3", "note": "[Ti with 2 dmae, 2 H] + Hdmae → [Ti with 3 dmae, 3 H]. With 2 dmae, 1 of the surface's own O has changed site. That state's energy includes this, on which the methods can differ much. With 3 dmae, 2 of the surface's own O have changed site. That state's energy includes this, on which the methods can differ much. dmae is 2-dimethylaminoethoxide. By a learned potential, the surface with 3 dmae on its Ti atom and 3 H on its O atoms is metastable by about 1.0 eV. Its own record lists a doubt.", "r²SCAN+rVV10": -0.43, "HSE06-D3(BJ)": -0.32, "rev-vdW-DF2": -0.12, "RPBE": 1.79, "ωB97M-V": -0.54}], "agreement": {"margin": 0.03, "all methods but RPBE": {"on_each_member's_sign": {"agree": 3, "disagree": 0}, "on_each_pair's_order": {"agree": 3, "disagree": 0}}, "all methods": {"on_each_member's_sign": {"agree": 1, "disagree": 2}, "on_each_pair's_order": {"agree": 3, "disagree": 0}}, "HSE06-D3(BJ) against r²SCAN+rVV10": {"on_each_member's_sign": {"agree": 3, "disagree": 0}, "on_each_pair's_order": {"agree": 3, "disagree": 0}, "mean_difference": 0.05, "mean_absolute_difference_as_percent_of_the_mean_size": 3.7, "mean_absolute_difference_in_changes_between_members_as_percent_of_their_mean_size": 6.2}, "rev-vdW-DF2 against r²SCAN+rVV10": {"on_each_member's_sign": {"agree": 3, "disagree": 0}, "on_each_pair's_order": {"agree": 3, "disagree": 0}, "mean_difference": 0.293, "mean_absolute_difference_as_percent_of_the_mean_size": 21.5, "mean_absolute_difference_in_changes_between_members_as_percent_of_their_mean_size": 3.1}, "ωB97M-V against r²SCAN+rVV10": {"on_each_member's_sign": {"agree": 3, "disagree": 0}, "on_each_pair's_order": {"agree": 3, "disagree": 0}, "mean_difference": -0.06, "mean_absolute_difference_as_percent_of_the_mean_size": 4.4, "mean_absolute_difference_in_changes_between_members_as_percent_of_their_mean_size": 5.6}, "RPBE against r²SCAN+rVV10": {"on_each_member's_sign": {"agree": 1, "disagree": 2}, "on_each_pair's_order": {"agree": 3, "disagree": 0}, "mean_difference": 1.94, "mean_absolute_difference_as_percent_of_the_mean_size": 142.1, "mean_absolute_difference_in_changes_between_members_as_percent_of_their_mean_size": 28.4}}}]}